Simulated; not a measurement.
{"formula": "Ca6ZnAl2", "space_group": "Immm", "property": "orbital make-up of the electronic states", "method": {"name": "r²SCAN, with Löwdin's projections of the states", "program": "our DFT code", "known_error": "In our tests on 61 crystals, our DFT code and VASP agreed within 0.05 eV on a centre and 1 point on a share nine times in ten, but another choice of orbitals often changes a share by 10 to 60% of itself, and typically moves a centre by 0.1 eV, or by 0.3 for an early metal's d and 0.7 for a metal's p."}, "notes": ["Our DFT code projects the states on free atoms' orbitals, made orthogonal by Löwdin's method, and our own script averages over energy, so counts and shares are approximate.", "The remaining notes are on the crystal's structure and ground state.", "r²SCAN can give a metal moments that are too large, or that the real one lacks, and can choose the wrong order."], "values": {"filled_shells": null, "shares_at_the_fermi_level_percent": null}, "structure": {"cell": {"a": 10.098, "b": 10.462, "c": 10.93}, "sites": [["Ca", "8l", 0, 0.2939, 0.3294], ["Ca", "8m", 0.1951, 0, 0.2496], ["Ca", "8n", 0.1761, 0.2661, 0], ["Zn", "2a", 0, 0, 0], ["Zn", "2c", 0.5, 0.5, 0], ["Al", "4e", 0.3626, 0, 0], ["Al", "4j", 0.5, 0, 0.3817]], "relaxed_in": "r²SCAN", "starting_structure": "a calculated one from the Alexandria database"}, "ground_state": {"method": "r²SCAN", "program": "our DFT code", "energy_above_hull_meV_per_atom": 77, "magnetic_order": "ferromagnetic"}, "notes_on_the_results": {"notes": ["A run for this analysis departs from the ground state's: a moment differs by 0.15 μB. So one of the two isn't converged, or they are in different states. For that reason its figures, which follow, don't count as the crystal's values. Filled states per atom, of the shells that this analysis covers, with their centre, and in brackets their mean energies around the 10% and the 90% mark: Zn 3d, 10.0 electrons at −7.00 eV (−7.11 to −6.89); Al 3p, 3.3 electrons at −1.36 eV (−3.54 to −0.22). Energies are from the Fermi level, and states are counted down to −17 eV. A shell may have gaps between its marks, and a little weight in a distant band can pull either one far out.", "A run for this analysis departs from the ground state's: a moment differs by 0.15 μB. So one of the two isn't converged, or they are in different states. For that reason its figures, which follow, don't count as the crystal's values. States at the Fermi level, per eV and per atom of each element: Ca 3d 0.619, Zn 3d 0.002 and Al 3p 0.782. So the states there are 53% Ca 3d, 22% Al 3p and 25% in other orbitals. The d shell of Ca is wide enough to take in part of its neighbours' states, so its share can be too high. All the states, of both spins, per eV and atom: 0.782 at the Fermi level. Below it they average 0.945 over 0.3 eV and 0.684 over 1.5 eV, and above it 1.045 and 0.776. Within 1.5 eV of the Fermi level, and averaged over about 0.1 eV, that density is highest (1.09) at +0.20 eV, and stays above half of that from −1.13 to +0.58 eV. It is lowest (0.43) at the lower end of that range."]}, "run_times": {"this_property": ["Our DFT code, r²SCAN single point with density of states, 8 runs (18 atoms, 9×9×9 k-mesh for the density of states, spin-polarised): from 2.6 min (5×5×5 k-mesh) to 5.2 min (8×8×8 k-mesh) on 16 vCPUs (AMD EPYC), summing to 30 min.", "Of these, the runs added for the analysis of the shells (methods run: r²SCAN) used 4.2 vCPU-hours.", "Of these, the runs added for the analysis of the Fermi level (methods run: r²SCAN) used 3.9 vCPU-hours.", "A calculation may also rest on runs that weren't added for it."]}}